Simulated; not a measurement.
{"formula": "Ba2CaBi2CuF14", "space_group": "C2/c", "property": "band gap", "method": {"name": "HSE06, without phonons or spin–orbit coupling, but for the values that name the coupling", "program": "dft", "known_error": "In our tests on 44 magnetic insulators of 3d metals, HSE06 missed the measured gap, mostly an edge of absorption, by 0.7 eV on average, and was usually too wide."}, "notes": ["Excitations within a partly filled d shell can absorb light far below this gap.", "That is with the moments along c, and is only an estimate, since a magnet's band edges may be other states in the two methods.", "Coordinates of k are in the reciprocal axes of the conventional cell.", "The remaining notes are on the crystal's structure and ground state.", "r²SCAN can choose the wrong magnetic order, or give one to a crystal that really has none."], "caution": "The crystal's structure or ground state is in some doubt; see the notes after the results.", "structure": {"cell": {"a": 14.009, "b": 5.422, "c": 16.521, "beta": 91.35}, "sites": [["Ba", "8f", 0.1876, 0.4164, 0.3824], ["Ca", "4e", 0, 0.9629, 0.25], ["Bi", "8f", 0.1, 0.4749, 0.1209], ["Cu", "4a", 0, 0, 0], ["F", "8f", 0.0204, 0.1176, 0.3888], ["F", "8f", 0.0349, 0.3627, 0.8281], ["F", "8f", 0.0713, 0.2912, 0.9847], ["F", "8f", 0.1164, 0.2595, 0.2381], ["F", "8f", 0.1452, 0.2217, 0.5308], ["F", "8f", 0.1508, 0.221, 0.6968], ["F", "8f", 0.2451, 0.1056, 0.8868]], "relaxed_in": "r²SCAN", "starting_structure": "a calculated one from the Materials Project"}, "values": {"band_gap_eV": 4.61, "gap_type": "direct", "valence_top_at": "zone-boundary point k = (0.5, 0.5, 0)", "conduction_bottom_at": "zone-boundary point k = (0.5, 0.5, 0)", "least_direct_gap_eV": 4.61, "band_gap_with_spin_orbit_eV": 4.6, "sizes_of_the_largest_moments_within_atomic_spheres_μB": {"Cu": 0.82}}, "ground_state": {"method": "r²SCAN", "program": "dft", "energy_above_hull_meV_per_atom": 56, "band_gap_eV": 1.82, "band_gap_with_spin_orbit_eV": 1.81, "magnetic_order": "ferromagnetic", "kind_of_order_is_decided_in_this_method": false}, "notes_on_the_results": {"notes": ["Both edges belong to the minority spin.", "The gap with spin–orbit coupling is HSE06's, less the 0.01 eV that the coupling takes from the gap in r²SCAN on this structure.", "The remaining notes are on the crystal's structure and ground state.", "The crystal's relaxation moved far from the starting structure.", "The magnetic order is undecided, since the lowest states are too close to rank with confidence."]}, "run_times": {"this_property": ["HSE06 single point with band energies (40 atoms, 12 k-points, bands at 3 k-points, spin-polarised): 2.2 min on 32 vCPUs (Intel Xeon)."]}}